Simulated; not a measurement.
{"formula": "GaZrSbO6", "space_group": "P4_2nm", "property": "Pockels effect", "method": {"name": "r²SCAN perturbation theory for χ⁽²⁾, the Raman tensors, the Born charges and the vibrations at Γ, in a clamped cell at 0 K and at low optical frequency", "program": "The DFT code, with our own scripts for combining those by Veithen, Gonze and Ghosez's formula", "known_error": "In our tests on ten bulk crystals with gaps over 1.5 eV in r²SCAN, a main entry was typically 16% from the measured one and 0.6 to 1.3 times it, but three or four times off against films of AlN and GaN, and other entries were rougher."}, "notes": ["r is in Voigt's notation, with x, y and z along a, b and c. Symmetry gives the entries that aren't listed, and all change sign in the inverted crystal.", "Each largest value is over all polarisations of the light and directions of the field. The field's sense, which isn't given, is the one that makes r positive, and its parts' signs follow that.", "A field E changes the refractive index n by −n³rE/2.", "The values leave out spin–orbit coupling.", "The remaining notes are on the crystal's structure and ground state.", "The gap in r²SCAN is typically 20 to 30% too narrow, by our tests."], "values": {"largest_r_pm_per_V": 0.93, "largest_n3r_pm_per_V": 9.2, "largest_n3r_over_the_permittivity_along_the_field_pm_per_V": 0.6, "of_the_largest_r": {"light_polarised": "along c", "field": "along c", "electrons_part_pm_per_V": 0.26, "ions_part_pm_per_V": 0.67, "clamped_permittivity_along_the_field": 15.4, "vibrations_that_give_most": [{"frequency_cm-1": 403, "part_pm_per_V": 1.07, "kinetic_energy": "70% on O and 28% on Sb"}, {"frequency_cm-1": 289, "part_pm_per_V": -0.27, "kinetic_energy": "41% on Zr, 35% on Sb and 15% on Ga"}, {"frequency_cm-1": 520, "part_pm_per_V": -0.17, "kinetic_energy": "96% on O"}]}, "r_pm_per_V": {"r33": -0.93, "r13": 0.1, "r51": 0.01}, "electrons_parts_pm_per_V": {"r33": -0.26, "r13": 0.07, "r51": 0.07}, "ions_parts_pm_per_V": {"r33": -0.67, "r13": 0.03, "r51": -0.06}, "refractive_indices_for_light_polarised": {"across c": 2.025, "along c": 2.143}}, "structure": {"cell": {"a": 4.706, "c": 9.338}, "sites": [["Ga", "2a", 0, 0, 0], ["Zr", "2a", 0, 0, 0.3316], ["Sb", "2a", 0, 0, 0.6668], ["O", "4c", 0.1866, 0.1866, 0.8327], ["O", "4c", 0.1992, 0.1992, 0.5075], ["O", "4c", 0.2007, 0.2007, 0.161]], "relaxed_in": "r²SCAN", "starting_structure": "a calculated one from the Alexandria database"}, "ground_state": {"method": "r²SCAN", "program": "dft", "energy_above_hull_meV_per_atom": 49, "magnetic_order": "none"}, "notes_on_the_results": {"notes": ["The electrons' response keeps r²SCAN's own gap, which is about 3.3 eV on its k-mesh, though a mesh can miss the band edges. The cell is clamped, as above its acoustic resonances, so the part that a piezoelectric strain adds is left out.", "The product n³r is largest for about the same light and field as r.", "The ratio of n³r to the clamped permittivity along the field is largest for about the same light and field as r."]}, "run_times": {"this_property": ["r²SCAN DFPT Raman tensors and χ⁽²⁾ with their ground state (18 atoms, 32 k-points, 75-point k-mesh for the density and further k-points of its own for the field's response): 55 s on 16 vCPUs (AMD EPYC).", "r²SCAN DFPT Γ-point phonons, permittivity and Born charges with their ground state (18 atoms, 75 k-points, further k-points of its own for the field's response): 34 s on 16 vCPUs (AMD EPYC).", "Together these used 24 vCPU-minutes."]}}